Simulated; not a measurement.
{"formula": "OsP2", "space_group": "Pnnm", "property": "the band gap in the modified Becke–Johnson potential, a semilocal stand-in for a hybrid", "method": {"name": "the mBJ potential, starting from the crystal as relaxed in r²SCAN", "program": "VASP 6.6.1", "run_in": "mBJ", "in_general": "Tran and Blaha's potential (2009) is made for gaps. It is self-consistent on the ground state's structure and magnetic order, without spin–orbit coupling. In our tests against measured gaps, it erred by 0.2 eV without bias for 29 common s–p semiconductors, where r²SCAN was 0.55 too low. mBJ averaged 0.7 too low for wide-gap insulators, 0.4 for empty d shells and 1.3 for copper(I). Open d shells can be far off. VASP gives the potential and its levels, and our own scripts find the band edges.", "caveats": ["The authors of mBJ fitted its two parameters to the measured band gaps of 23 solids, and this crystal may have been among them."]}, "values": {"band_gap_in_mBJ_in_eV": 1.0, "excess_of_the_least_direct_gap_over_the_band_gap_in_mBJ_in_eV": 0.27}, "structure": {"cell": {"a": 5.101, "b": 5.909, "c": 2.943}, "sites": [["Os", "2a", 0, 0, 0], ["P", "4g", 0.1633, 0.3729, 0]], "relaxed_in": "r²SCAN", "starting_structure": "a measured one from the Crystallography Open Database"}, "notes_on_the_results": {"notes": ["Band gap in mBJ, by VASP, on the structure that r²SCAN gave: 1.00 eV, indirect, from a point near k = (0, 0.37, 0.18) to a point near k = (0, 0, 0.17). The least direct gap is 1.27 eV, at a point near k = (0, 0, 0.08). Here k is in the reciprocal axes of the conventional cell.", "The potential's strength c, which follows from the cell's mean of |∇ρ|/ρ, is 1.17. Becke and Johnson's own potential has c = 1.", "Band gap in r²SCAN itself, by our DFT code in the ground state: 0.90 eV, indirect, from a point near k = (0, 0.37, 0.19) to a point near k = (0, 0, 0.15)."]}, "run_times": {"this_calculation": ["VASP, mBJ ground state and band-edge search (6 atoms, 192 k-points): 59 s on 16 vCPUs (AMD EPYC)."]}}